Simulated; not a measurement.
{"formula": "CaAu2O4", "space_group": "I4_1/a", "property": "Seebeck coefficient against doping and temperature", "of": {"carriers": "electrons"}, "method": {"name": "Boltzmann equation at a constant relaxation time, on r²SCAN's bands with spin–orbit coupling", "program": "The DFT code and BoltzTraP2 26.3.1", "known_error": "In our only tests with gaps over 1 eV in r²SCAN, on three oxides and TiCoSb, whose gaps reach 2.2 eV, it fell short of all 14 measured coefficients, typically by a third."}, "notes": ["BoltzTraP2 interpolated the bands from 75 k-points that symmetry leaves distinct, and misses further points near the edges by about 1 meV.", "Each mass is that of one parabolic band with as many electrons and the same conductivity or Seebeck coefficient.", "The values without an axis are for grains of all orientations side by side.", "While one sign of carrier conducts, the coefficient depends on how the relaxation time changes with energy, and not on its length. The second set of values has scattering in proportion to the density of states, which in doped crystals missed measurements by more, nearly always falling short, and sometimes had the wrong sign.", "The highest power factor is sought among the dopings of 10¹⁷ to 10²¹ per cm³ that give the coefficient the carriers' own sign, and leave the Fermi level within 0.5 eV of the gap.", "Doping only moves the Fermi level in the static crystal's bands, which is crude at 10²¹ per cm³. Phonon drag and polarons are left out, and whether the crystal can be so doped or so heated isn't calculated.", "The remaining notes are on the crystal's structure and ground state.", "The measured crystal that matches it was made under high pressure, and may be only metastable at normal pressure.", "In our tests on compounds of Rh, Ir, Pd, Pt or Au with oxygen or a halogen, the gap in r²SCAN was typically 30 to 50% narrower than HSE06's, which may itself be too wide.", "With spin–orbit coupling a gap in r²SCAN is usually too narrow, so it needn't be nearer the real one than the gap without."], "caution": "Some of these results are doubtful; see the notes after them.", "structure": {"origin_choice": 2, "cell": {"a": 6.012, "c": 10.07}, "sites": [["Ca", "4a", 0, 0.25, 0.125], ["Au", "8d", 0, 0, 0.5], ["O", "16f", 0.1564, 0.0445, 0.3256]], "relaxed_in": "r²SCAN", "starting_structure": "a measured one from the Crystallography Open Database"}, "values": {"net_doping_per_cm3": [1e+18, 1e+19, 1e+20, 1e+21], "seebeck_coefficient_microvolt_per_K": {"300 K": [-629, -431, -237, -75], "600 K": [-707, -509, -312, -126], "900 K": [-746, -548, -350, -156]}, "seebeck_coefficient_with_scattering_by_density_of_states_microvolt_per_K": {"300 K": [-588, -391, -200, -47], "600 K": [-664, -466, -270, -84], "900 K": [-704, -505, -307, -113]}, "seebeck_coefficient_by_axis_microvolt_per_K": {"a": {"300 K": [-624, -426, -231, -69], "600 K": [-698, -500, -302, -115], "900 K": [-735, -537, -339, -144]}, "c": {"300 K": [-661, -463, -267, -99], "600 K": [-746, -547, -350, -159], "900 K": [-783, -584, -386, -188]}}, "conductivity_over_relaxation_time_1e18_per_ohm_m_s": {"300 K": [0.011, 0.11, 1.1, 10], "600 K": [0.01, 0.1, 1.0, 9.3], "900 K": [0.0088, 0.088, 0.87, 7.8]}, "conductivity_over_relaxation_time_by_axis_1e18_per_ohm_m_s": {"a": {"300 K": [0.014, 0.14, 1.4, 12], "600 K": [0.012, 0.12, 1.2, 11], "900 K": [0.01, 0.1, 1.0, 8.6]}, "c": {"300 K": [0.0048, 0.048, 0.5, 6.6], "600 K": [0.0059, 0.059, 0.6, 6.7], "900 K": [0.0061, 0.061, 0.61, 6.2]}}, "undoped_seebeck_coefficient_microvolt_per_K": {"900 K": -470}, "undoped_seebeck_coefficient_with_scattering_by_density_of_states_microvolt_per_K": {"900 K": -650}, "undoped_seebeck_coefficient_by_axis_microvolt_per_K": {"a": {"900 K": -574}, "c": {"900 K": -194}}, "undoped_conductivity_over_relaxation_time_1e18_per_ohm_m_s": {"900 K": 6.5e-05}, "undoped_conductivity_over_relaxation_time_by_axis_1e18_per_ohm_m_s": {"a": {"900 K": 7.1e-05}, "c": {"900 K": 5.4e-05}}, "undoped_carriers_of_each_sign_per_cm3": {"900 K": 5200000000000000.0}, "fermi_level_above_the_conduction_band_bottom_eV": {"300 K": [-0.13, -0.07, 0.0, 0.12], "600 K": [-0.31, -0.19, -0.06, 0.1], "900 K": [-0.51, -0.33, -0.15, 0.06]}, "conductivity_mass_in_electron_masses": {"300 K": [2.5, 2.6, 2.6, 2.7], "600 K": [2.7, 2.7, 2.8, 3.0], "900 K": [3.2, 3.2, 3.2, 3.6]}, "seebeck_mass_in_electron_masses": {"300 K": [2.9, 2.9, 2.8, 2.6], "600 K": [2.6, 2.6, 2.6, 2.4], "900 K": [2.4, 2.4, 2.3, 2.1]}, "highest_power_factor_over_relaxation_time_1e10_W_per_m_K2_s": {"300 K": 7.5, "600 K": 16, "900 K": 19}, "doping_at_that_power_factor_per_cm3": {"300 K": 3e+20, "600 K": 6e+20, "900 K": 7e+20}, "seebeck_coefficient_at_that_power_factor_microvolt_per_K": {"300 K": -147, "600 K": -167, "900 K": -181}, "gap_of_these_bands_eV": 1.89}, "ground_state": {"method": "r²SCAN", "program": "dft", "energy_above_hull_meV_per_atom": 0, "magnetic_order": "none"}, "notes_on_the_results": {"notes": ["The bands have a gap of 1.89 eV, against a gap of 2.04 eV without spin–orbit coupling.", "Within 0.3 eV of their bottom, the conduction bands have minima at Γ (one valley).", "The undoped values hang on the gap, and the coefficient above all on the assumption that electrons and holes have the same relaxation time. At 900 K they hold only for a perfect crystal, since a real one's defects can outnumber so few carriers. At 900 K the coefficient can be tens of μV/K off, since the sums count no state over 18 kT from the Fermi level. At 300 and 600 K the gap is too wide for the sums to give them."]}, "run_times": {"this_property": ["r²SCAN+SOC single point with band energies, 2 runs (14 atoms, 4×4×4 k-mesh): 19 s (bands at 36 k-points) and 23 s (bands at 63 k-points) on 16 vCPUs (Intel Xeon).", "BoltzTraP2, band interpolation and Boltzmann transport (14 atoms, 12 bands, 75 irreducible k-points): 4 s on 4 vCPUs (AMD EPYC).", "BoltzTraP2, band interpolation and search for valleys (14 atoms, 12 bands, 75 irreducible k-points): 2 s on 4 vCPUs (AMD EPYC).", "Together these used 12 vCPU-minutes."]}}